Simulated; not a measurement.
{"material": "amorphous Sc₂O₃", "defect": "H in place of O", "method": "These results are calculated by density functional theory, in the hybrid HSE06 unless a key names another functional. The film is modelled by 6 periodic cells, with no surface, which were chosen from 11 for a low energy and a wide gap. First the learned potential PET-MAD-S 1.6 quenched them from the melt at about 300 K/ps, with springs to keep hot anions from pairing. r²SCAN then aged each by keeping whichever of over 100 local disturbances lowered it, and r²SCAN+rVV10 relaxed it to zero stress. Plain r²SCAN then relaxed its atoms once more. Each site is a random O atom of a cell. The film only relaxes about the defect, and isn't melted or annealed with it, so an impurity that was there during growth may be bonded otherwise. Our plane-wave PAW DFT code relaxed each charge at fixed volume and spin, first in r²SCAN (500 eV) from distorted starts and from the neighbouring charges' structures, and then in HSE06 (450 eV) from the best of those, at Γ. Spin–orbit coupling and zero-point motion are left out. Charged cells have Kumagai and Oba's correction, and vertical levels that of Gake et al., both in our own code, with the film's dielectric constants from perturbation theory in r²SCAN, at Γ in one to three of its cells.", "known_error": "In our tests, mostly on vacancies, H and main-group guests in oxides and nitrides, a site's thermodynamic level in HSE06 moved by 0.05 eV in VASP at the same structures (root mean square), by 0.2 in a cell four times as large, and by 0.2 with 60% more starts, which moved a mean of six sites by 0.1. Most hardly moved, and a few by 1 eV or more. Those starts moved HSE06's vertical levels by 0.4 eV, and formation energies in both HSE06 and r²SCAN by 0.2, apart from two sites in Si₃N₄. Where we compared them, HSE06's gaps of such cells lay from about 1.5 eV under measured ones (SiO₂ and AlN) to about 1 over (Nb₂O₅), so whether a level near an edge is in a real film's gap isn't settled.", "check_against_measurements": "In HSE06, eleven vertical levels in amorphous oxides were 0.9 eV from measured absorption, photoemission and detrapping energies (root mean square), which misses our bar of 0.6, though an absorption also has the attraction that these leave out. The error in a change was 1.2 eV, against 2.1 for predicting none. HSE06's thermodynamic levels in two silicate glasses failed against redox potentials in melts: under 80% of pairs were in order, and changes were worse than predicting none. A melt compensates each charge and these cells don't, and the errors follow the defect's charge, by about 1 eV for each unit.", "definitions": "A level is the Fermi level at which two relaxed charges are equal in energy, whatever barrier lies between them. A vertical level keeps the atoms of its first charge, and has no attraction between electron and hole. Each method's edges are its own highest filled and lowest empty levels of the same cell with nothing added. They can be tail states, and they and the film's own traps can lie on the miscoordinated atoms that a fast quench leaves. U is the level at which a charge gains an electron less that at which it loses one. It is given only at sites where every carrier is on or beside the defect, so its mean needn't be the difference of the mean levels. A carrier counts as spread if under about half of it lies in a sphere of 15 atoms' volume. So small a cell can't hold a shallow, hydrogen-like state. A state with no unpaired electron is spin-restricted. Each method has its own state of each charge, which is the lowest that it found, except that one with a spread carrier has to be 0.7 eV lower to count, and one with a carrier trapped elsewhere 0.5 eV. Charges that weren't tried can be lower, as the film itself can trap further carriers. A bond is any contact within 0.45 Å of the covalent radii's sum that no third atom bridges at over 80°. Formation energies have the Fermi level at the method's own valence edge, and exchange atoms with H₂ molecules and O₂ molecules. They leave out what the glass itself gained, where undoing the defect shows a gain. An atom's spin or share is that in its Voronoi cell.", "charges_tried": ["+1", "0", "−1"], "site": "6 of 6", "place_angstrom": [7.33, 9.63, 2.13], "bonds_of_the_O_that_was_there_in_r2scan": "Sc at 2.10, Sc at 2.11, Sc at 2.13, Sc at 2.19 Å", "the_host_cells_atoms_by_number_of_bonds_in_r2scan": {"O": {"3": 11, "4": 47, "5": 5}, "Sc": {"5": 11, "6": 26, "7": 5}}, "structure_before_relaxing_made_from_the_r2scan_host": {"lattice_angstrom": [[10.749, 0.004, 0.119], [0.006, 10.828, -0.389], [0.119, -0.389, 11.073]], "positions_angstrom": {"O1": [7.87, 3.09, 1.65], "O2": [8.05, 6.37, 4.39], "O3": [10.41, 5.9, 5.78], "O4": [9.61, 8.1, 2.52], "O5": [0.47, 0.42, 10.65], "O6": [5.82, 0.09, 9.94], "O7": [10.68, 8.54, 6.09], "O8": [8.49, 8.98, 4.66], "O9": [9.65, 0.44, 4.93], "O10": [8.49, 6.71, 7.61], "O11": [3.04, 10.02, 10.82], "O12": [5.06, 10.69, 5.31], "O13": [1.41, 7.15, 3.74], "O14": [2.46, 1.36, 5.03], "O15": [10.0, 0.78, 2.23], "O16": [8.26, 1.19, 7.16], "O17": [8.86, 2.32, 9.85], "O18": [8.72, 3.81, 4.57], "O19": [0.76, 10.02, 3.03], "O20": [8.19, 4.95, 10.36], "O21": [0.47, 8.38, 8.57], "O22": [3.87, 9.91, 2.3], "O23": [2.87, 8.77, 5.28], "O24": [8.31, 9.67, 8.05], "O25": [4.74, 6.94, 1.35], "O26": [3.66, 5.22, 3.93], "O27": [5.63, 8.47, 4.0], "O28": [10.45, 9.1, -0.01], "O29": [10.24, 5.45, 3.1], "O30": [7.9, 7.93, 10.43], "O31": [3.59, 4.81, 8.78], "O32": [10.65, 6.36, 0.24], "O33": [5.71, 0.81, 1.76], "O34": [0.77, 2.86, 8.81], "O35": [5.37, 4.53, 0.22], "O36": [4.52, 6.53, 6.08], "O37": [5.31, 8.5, 7.76], "O38": [2.96, -0.4, 8.24], "O39": [6.33, 2.83, 9.13], "O40": [6.06, 6.21, 9.04], "O41": [3.1, 2.01, 10.81], "O42": [4.62, 3.0, 5.43], "O43": [2.4, 5.02, 1.35], "O44": [8.42, 0.02, 10.83], "O45": [0.68, 5.55, 8.78], "O46": [0.11, 0.12, 7.93], "O47": [1.96, 4.44, 5.77], "O48": [3.23, 2.32, 8.07], "O49": [1.15, 3.18, 3.33], "O50": [1.83, 8.14, 1.21], "O51": [6.68, 4.62, 6.57], "O52": [9.13, 4.09, 7.77], "O53": [2.13, 7.05, 7.15], "O54": [10.56, 2.51, 5.88], "O55": [5.52, 8.52, 10.67], "O56": [10.68, 3.56, 0.59], "O57": [6.91, 1.3, 4.12], "O58": [7.58, 6.55, 1.63], "O59": [3.23, 7.63, 9.7], "O60": [6.18, 4.54, 3.26], "O61": [4.07, 2.88, 2.43], "O62": [1.91, 1.2, 2.07], "Sc63": [10.06, 7.41, 4.41], "Sc64": [0.09, 4.18, 4.66], "Sc65": [9.51, 1.89, 0.65], "Sc66": [7.46, 0.83, 9.07], "Sc67": [2.32, 8.95, 3.33], "Sc68": [8.28, 4.92, 2.87], "Sc69": [6.18, 2.53, 2.78], "Sc70": [9.14, 7.6, 0.65], "Sc71": [4.33, 9.62, 9.21], "Sc72": [4.37, 3.19, 9.66], "Sc73": [5.67, 10.42, 3.31], "Sc74": [9.24, 10.09, 2.96], "Sc75": [8.39, 1.95, 5.29], "Sc76": [3.9, 1.34, 6.37], "Sc77": [4.17, 6.64, 8.16], "Sc78": [3.02, 3.25, 4.24], "Sc79": [0.97, 10.42, 0.84], "Sc80": [5.35, 4.88, 5.12], "Sc81": [6.25, 6.8, 0.02], "Sc82": [10.0, 2.2, 7.77], "Sc83": [7.33, 7.86, 3.26], "Sc84": [7.17, 3.7, -0.13], "Sc85": [10.22, 4.27, 10.02], "Sc86": [0.98, 6.3, 1.9], "Sc87": [4.82, 8.74, 5.77], "Sc88": [7.22, 7.95, 8.52], "Sc89": [1.62, 9.13, 6.96], "Sc90": [6.76, 10.26, 0.19], "Sc91": [7.28, 4.61, 8.44], "Sc92": [1.68, 3.15, 1.28], "Sc93": [10.01, 9.87, 9.41], "Sc94": [1.87, 1.11, 9.23], "Sc95": [1.27, 7.26, 10.09], "Sc96": [8.44, 5.31, 6.04], "Sc97": [4.36, 5.07, 1.99], "Sc98": [3.74, 8.54, 0.66], "Sc99": [0.73, 1.2, 3.98], "Sc100": [2.01, 4.13, 7.79], "Sc101": [3.73, 1.02, 1.32], "Sc102": [9.27, 10.05, 6.22], "Sc103": [10.61, 6.81, 7.54], "Sc104": [2.6, 6.42, 5.29], "H105": [7.33, 9.63, 2.13]}}, "gap_in_hse06_ev": 5.51, "gap_in_r2scan_ev": 4.24, "levels": [{"charges": "+1/0", "above_valence_edge_in_hse06_ev": 4.92, "below_conduction_edge_in_hse06_ev": 0.59, "above_valence_edge_in_r2scan_ev": 3.99, "notes_on_hse06": ["Here the spin changes on the atoms beside the H, and hardly on the H itself."]}, {"charges": "0/−1", "above_valence_edge_in_hse06_ev": 4.78, "below_conduction_edge_in_hse06_ev": 0.73, "above_valence_edge_in_r2scan_ev": 3.91, "notes_on_hse06": ["Here the spin changes on the atoms beside the H, and hardly on the H itself."]}, {"charges": "+1/−1", "above_valence_edge_in_hse06_ev": 4.85, "below_conduction_edge_in_hse06_ev": 0.66, "above_valence_edge_in_r2scan_ev": 3.95}], "vertical_levels": [{"from_charge": "0", "to_charge": "+1", "above_valence_edge_in_hse06_ev": 3.34, "below_conduction_edge_in_hse06_ev": 2.17}, {"from_charge": "0", "to_charge": "−1", "above_valence_edge_in_hse06_ev": 5.44, "below_conduction_edge_in_hse06_ev": 0.07}, {"from_charge": "−1", "to_charge": "0", "above_valence_edge_in_hse06_ev": 3.97, "below_conduction_edge_in_hse06_ev": 1.54}], "u_by_charge_in_hse06_ev": {"0": -0.14}, "gained_by_the_glass_itself_in_r2scan_ev": 0.01, "states_in_hse06": [{"charge": "+1", "unpaired_electrons": 0, "lowest_of_the_charges_tried_at_fermi_levels": "below 4.85 eV", "formation_energy_in_hse06_ev": 1.1, "formation_energy_in_r2scan_ev": 2.09, "correction_included_in_hse06_ev": 0.03, "bonds_of_the_added_H": "Sc at 2.07, Sc at 2.11, Sc at 2.19 Å", "other_minima": [{"uncorrected_energy_over_this_in_hse06_ev": 0.31, "unpaired_electrons": 0}], "unpaired_electrons_tried_in_either_method": [0], "starts": {"HSE06": 2, "r²SCAN": 9}, "largest_force_ev_per_angstrom": 0.033, "relaxed_positions_of_atoms_that_moved_over_0.15_angstrom": {"O2": [8.06, 6.58, 4.23], "O4": [9.28, 8.24, 2.56], "O6": [5.71, 0.25, 9.5], "O7": [10.41, 8.49, 6.01], "O8": [7.29, 8.58, 6.45], "O9": [8.76, -0.39, 4.85], "O10": [8.54, 6.37, 7.71], "O11": [3.22, 10.05, 10.91], "O12": [5.12, 10.67, 5.54], "O15": [9.7, 1.41, 3.0], "O16": [8.33, 1.07, 6.93], "O17": [8.27, 1.42, 10.33], "O19": [0.7, 10.12, 2.83], "O20": [8.15, 4.57, 10.35], "O21": [0.3, 8.33, 8.52], "O22": [4.04, 10.2, 2.37], "O24": [8.18, 9.84, 8.67], "O25": [5.24, 7.06, 1.46], "O28": [10.8, 8.94, 0.0], "O29": [10.36, 5.54, 3.04], "O30": [8.07, 7.53, 10.33], "O32": [10.87, 6.35, 0.24], "O33": [5.88, 1.44, 1.09], "O34": [0.75, 2.74, 8.7], "O37": [5.18, 8.39, 7.97], "O38": [2.78, -0.47, 8.37], "O43": [2.54, 5.07, 1.32], "O44": [8.87, -0.55, 12.0], "O45": [0.59, 5.44, 8.67], "O49": [1.24, 3.29, 3.26], "O50": [2.23, 8.23, 1.49], "O52": [9.13, 3.54, 8.13], "O54": [10.54, 2.17, 5.55], "O55": [5.7, 8.93, 10.69], "O56": [10.64, 3.42, 0.48], "O57": [6.74, 1.36, 3.99], "O58": [7.85, 6.37, 1.5], "O59": [3.32, 7.58, 9.88], "O62": [1.87, 1.27, 1.94], "Sc63": [10.13, 7.35, 4.25], "Sc65": [9.45, 1.84, 0.97], "Sc66": [7.22, 1.09, 8.62], "Sc67": [2.37, 9.1, 3.4], "Sc69": [6.17, 2.68, 2.71], "Sc70": [9.33, 7.59, 0.6], "Sc73": [5.65, 10.45, 3.61], "Sc74": [9.21, 10.23, 2.55], "Sc75": [8.55, 1.68, 4.87], "Sc79": [1.31, 10.27, 0.73], "Sc81": [6.56, 6.47, -0.08], "Sc82": [10.14, 1.91, 7.5], "Sc83": [7.06, 7.67, 2.87], "Sc84": [6.99, 3.36, -0.09], "Sc85": [10.2, 4.14, 9.89], "Sc86": [1.22, 6.38, 1.88], "Sc87": [5.25, 8.64, 5.95], "Sc90": [6.89, 10.78, -0.35], "Sc93": [10.04, 9.83, 9.6], "Sc95": [1.34, 7.11, 9.83], "Sc96": [8.31, 5.48, 5.83], "Sc97": [4.46, 5.17, 2.02], "Sc98": [4.07, 8.62, 0.72], "Sc99": [0.88, 1.28, 3.77], "Sc101": [3.84, 1.15, 1.34], "Sc102": [8.83, 9.8, 6.37], "Sc104": [2.65, 6.59, 5.35], "H105": [7.11, 9.66, 2.31]}}, {"charge": "0", "unpaired_electrons": 1, "carriers": "on or beside the defect", "formation_energy_in_hse06_ev": 6.02, "formation_energy_in_r2scan_ev": 6.08, "bonds_of_the_added_H": "Sc at 2.07, Sc at 2.18, Sc at 2.19, Sc at 2.22 Å", "atoms_with_most_spin": [{"atom": "Sc83", "spin": 0.24, "from_the_added_atom_angstrom": 2.1, "bonds": "O at 1.96, O at 1.99, O at 2.07, H at 2.07, O at 2.20 Å"}, {"atom": "Sc74", "spin": 0.19, "from_the_added_atom_angstrom": 2.2, "bonds": "O at 2.02, O at 2.05, O at 2.10, O at 2.14, H at 2.18, O at 2.46 Å"}, {"atom": "Sc73", "spin": 0.18, "from_the_added_atom_angstrom": 2.2, "bonds": "O at 2.04, O at 2.06, O at 2.09, O at 2.12, H at 2.19, O at 2.61 Å"}, {"atom": "H105", "spin": 0.12}], "unpaired_electrons_tried_in_either_method": [1], "starts": {"HSE06": 1, "r²SCAN": 13}, "largest_force_ev_per_angstrom": 0.026, "relaxed_positions_of_atoms_that_moved_over_0.15_angstrom": {"O2": [8.07, 6.58, 4.32], "O4": [9.2, 8.45, 2.69], "O5": [0.45, 0.4, 10.83], "O6": [5.72, 0.16, 9.81], "O7": [10.44, 8.52, 6.06], "O8": [7.27, 8.75, 6.36], "O9": [9.22, -0.13, 5.01], "O10": [8.53, 6.52, 7.7], "O15": [9.71, 1.46, 2.99], "O17": [8.39, 1.61, 10.27], "O19": [0.85, 10.08, 2.93], "O20": [8.16, 4.78, 10.35], "O21": [0.32, 8.38, 8.56], "O24": [8.2, 9.9, 8.59], "O25": [4.95, 6.9, 1.3], "O27": [5.48, 8.46, 3.91], "O28": [10.71, 9.02, 0.03], "O29": [10.26, 5.61, 3.05], "O30": [8.07, 7.87, 10.39], "O33": [5.79, 0.91, 1.53], "O35": [5.27, 4.15, 0.34], "O37": [5.15, 8.45, 7.89], "O38": [2.79, -0.46, 8.36], "O44": [8.81, -0.46, 12.03], "O50": [2.02, 8.12, 1.37], "O52": [9.19, 3.81, 8.08], "O54": [10.53, 2.31, 5.67], "O57": [7.0, 1.17, 3.89], "O58": [7.71, 6.54, 1.55], "Sc65": [9.45, 1.87, 0.97], "Sc66": [7.21, 1.01, 8.79], "Sc70": [9.25, 7.75, 0.74], "Sc74": [8.73, 10.44, 2.68], "Sc75": [8.58, 1.81, 5.02], "Sc79": [1.22, 10.27, 0.85], "Sc81": [6.46, 6.95, -0.09], "Sc82": [10.08, 2.04, 7.62], "Sc83": [7.13, 7.81, 3.07], "Sc84": [7.09, 3.56, -0.14], "Sc86": [1.15, 6.29, 1.88], "Sc87": [5.17, 8.72, 5.86], "Sc88": [7.21, 8.02, 8.29], "Sc90": [6.8, 10.43, -0.11], "Sc93": [10.0, 9.88, 9.63], "Sc96": [8.36, 5.47, 5.89], "Sc102": [8.91, 9.92, 6.41], "H105": [6.91, 9.52, 1.92]}}, {"charge": "−1", "unpaired_electrons": 0, "carriers": "on or beside the defect", "lowest_of_the_charges_tried_at_fermi_levels": "above 4.85 eV", "formation_energy_in_hse06_ev": 10.8, "formation_energy_in_r2scan_ev": 9.99, "correction_included_in_hse06_ev": 0.09, "bonds_of_the_added_H": "Sc at 2.04, Sc at 2.13, Sc at 2.22, Sc at 2.23 Å", "other_minima": [{"uncorrected_energy_over_this_in_hse06_ev": -0.16, "unpaired_electrons": 2, "carriers": "some trapped elsewhere in the film"}], "unpaired_electrons_tried_in_either_method": [0, 2], "starts": {"HSE06": 2, "r²SCAN": 21}, "largest_force_ev_per_angstrom": 0.033, "relaxed_positions_of_atoms_that_moved_over_0.15_angstrom": {"O2": [8.11, 6.61, 4.29], "O4": [9.28, 8.46, 2.67], "O5": [0.45, 0.41, 10.84], "O6": [5.76, 0.12, 9.79], "O7": [10.41, 8.54, 6.05], "O8": [7.24, 8.66, 6.32], "O9": [9.41, -0.02, 4.98], "O10": [8.54, 6.5, 7.71], "O15": [9.71, 1.51, 2.98], "O16": [8.27, 1.19, 7.01], "O17": [8.4, 1.59, 10.25], "O19": [0.91, 10.05, 2.94], "O20": [8.15, 4.78, 10.36], "O24": [8.25, 9.89, 8.47], "O25": [4.91, 6.85, 1.23], "O27": [5.39, 8.42, 3.88], "O28": [10.71, 9.03, 0.0], "O29": [10.27, 5.61, 3.03], "O30": [8.06, 7.92, 10.35], "O33": [5.79, 0.89, 1.54], "O35": [5.28, 4.07, 0.37], "O37": [5.14, 8.44, 7.87], "O38": [2.83, -0.45, 8.32], "O44": [8.81, -0.46, 12.03], "O46": [0.14, 0.17, 8.09], "O50": [2.01, 8.1, 1.31], "O52": [9.18, 3.77, 8.12], "O53": [2.0, 7.1, 7.13], "O54": [10.54, 2.38, 5.7], "O57": [7.0, 1.23, 3.92], "O58": [7.71, 6.59, 1.54], "O61": [4.1, 2.78, 2.57], "Sc63": [10.16, 7.44, 4.26], "Sc65": [9.46, 1.87, 0.98], "Sc66": [7.23, 0.99, 8.77], "Sc67": [2.47, 9.0, 3.4], "Sc70": [9.24, 7.8, 0.73], "Sc74": [8.72, 10.42, 2.72], "Sc75": [8.6, 1.86, 4.99], "Sc79": [1.22, 10.26, 0.86], "Sc81": [6.47, 6.97, -0.09], "Sc82": [10.09, 2.04, 7.63], "Sc83": [7.12, 7.89, 3.11], "Sc84": [7.1, 3.54, -0.16], "Sc86": [1.14, 6.28, 1.86], "Sc87": [5.14, 8.71, 5.83], "Sc88": [7.21, 8.02, 8.27], "Sc90": [6.81, 10.39, -0.08], "Sc93": [10.01, 9.9, 9.59], "Sc96": [8.36, 5.52, 5.87], "Sc102": [8.82, 9.9, 6.28], "H105": [6.92, 9.48, 1.85]}}]}